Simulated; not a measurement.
{"material": "amorphous Si₅₀B₄₄P₆ oxide", "nominal_atomic_percent": {"B": 15.66, "O": 64.41, "P": 2.14, "Si": 17.79}, "how_its_cells_were_made": "The learned potential PET-MAD-S 1.6 cooled 6 melts of about 101 atoms (starting temperature 4000 to 4500 K) at 110 to 120 K/ps, with its pressure corrected to DFT's, to 45% of their starting temperature, and then to 300 K in a few ps. VASP, in r²SCAN+rVV10 without spin, then relaxed each glass's atoms and volume at 0 K. Springs kept the hot anions from pairing. So fast a quench leaves more disorder than a real glass has, and the composition may really crystallise or unmix.", "cell": "Number 4 of 6. One cell's values scatter about the glass's.", "atoms_in_the_cell": {"B": 16, "O": 65, "P": 2, "Si": 18}, "structure": {"method": "A learned potential's quench, last relaxed in r²SCAN+rVV10 by our DFT code.", "cubic_cell_side_angstrom": 11.278, "positions_angstrom": {"B": [[1.76, 1.47, 3.75], [0.27, 2.79, 5.27], [11.23, 10.27, 2.2], [6.77, 3.04, 7.23], [0.98, 7.15, 11.14], [6.63, 6.61, 9.56], [10.33, 7.42, 5.86], [10.61, 7.82, 1.8], [9.06, 4.55, 10.42], [10.08, 4.02, 3.95], [1.06, 10.83, 8.76], [4.97, 10.46, 10.57], [0.97, 0.05, 11.27], [2.58, 11.08, 5.12], [9.08, 7.06, 3.57], [5.56, 11.16, 8.36]], "O": [[5.98, 3.08, 11.09], [3.75, 9.91, 10.29], [7.75, 6.84, 3.8], [1.02, 3.64, 0.51], [6.82, 9.35, 2.28], [0.66, 10.76, 10.06], [3.0, 2.68, 7.41], [3.07, 5.21, 8.27], [6.52, 0.28, 3.03], [4.48, 0.68, 8.31], [10.72, 11.18, 3.11], [0.07, 3.86, 4.42], [8.55, 9.99, 4.16], [8.31, 2.41, 1.51], [8.01, 4.25, 9.57], [6.35, 10.92, 7.22], [1.54, 2.15, 2.6], [7.2, 6.13, 6.46], [8.97, 3.74, 4.73], [9.55, 7.18, 6.97], [0.26, 8.03, 6.05], [6.33, 2.66, 8.48], [9.99, 7.07, 4.59], [3.77, 3.26, 9.83], [6.08, 9.75, 5.0], [0.61, 9.86, 7.9], [6.65, 6.67, 10.92], [9.5, 7.17, 2.28], [2.46, 0.29, 3.83], [1.23, 1.88, 4.97], [3.39, 0.47, 6.0], [1.76, 1.16, 0.08], [10.66, 2.54, 6.29], [0.66, 10.62, 1.12], [7.96, 2.51, 6.82], [10.33, 4.52, 10.0], [10.61, 10.47, 5.7], [10.18, 1.2, 0.28], [1.89, 0.52, 8.28], [4.49, 5.14, 0.32], [10.98, 8.94, 2.47], [1.8, 8.21, 10.89], [5.99, 3.86, 6.49], [5.66, 5.43, 4.41], [8.75, 4.79, 0.43], [1.22, 5.95, 10.54], [5.7, 6.65, 2.11], [5.03, 8.8, 7.11], [7.56, 8.78, 6.74], [8.05, 1.77, 10.35], [9.88, 4.31, 2.65], [3.48, 7.65, 8.88], [4.57, 6.23, 6.58], [7.68, 7.15, 8.86], [5.91, 10.64, 9.57], [5.54, 6.04, 8.95], [7.21, 4.55, 2.51], [11.18, 7.26, 0.7], [9.07, 1.13, 4.82], [1.91, 9.97, 5.51], [4.32, 7.72, 0.16], [5.32, 10.83, 0.57], [3.54, 2.82, 1.07], [1.25, 3.66, 9.17], [7.96, 0.05, 0.82]], "P": [[6.18, 9.5, 6.56], [8.74, 1.35, 0.42]], "Si": [[6.6, 5.88, 3.19], [5.3, 6.52, 0.56], [9.79, 11.01, 4.44], [7.01, 10.13, 3.72], [4.44, 3.58, 11.24], [0.62, 4.44, 10.43], [1.95, 2.42, 1.06], [9.12, 2.47, 5.73], [3.32, 8.34, 10.34], [2.77, 3.7, 8.64], [6.58, 10.82, 1.55], [5.83, 5.41, 6.0], [3.16, 1.07, 7.47], [0.56, 9.59, 6.31], [8.54, 4.02, 1.8], [7.98, 7.26, 7.27], [4.16, 6.38, 8.15], [7.05, 2.97, 9.88]]}}, "density": {"method": "The volume that VASP's r²SCAN+rVV10 gave after the learned potential's quench.", "known_error": "It was 4% from the measured density (root mean square) in 45 oxide glasses and dense films.", "g_per_cm3": 2.06}, "thermal_conductivity": {"method": "Calculated by the harmonic theory of Allen and Feldman, in r²SCAN+rVV10 without spin, by our plane-wave PAW DFT code. That relaxed the cell's atoms again at its volume, to 0.003 eV/Å, and found its force constants by perturbation theory, at 500 eV and Γ. They were interpolated to 4×4×4 wavevectors, with the long-ranged forces of the Born charges. A mode's diffusivity sums its couplings to the others by the heat flux, and we gave that sum's delta function a Gaussian's standard deviation of 1.7 meV, which is four spacings of the lower half of the modes. The modes have Bose–Einstein statistics, and the structure is frozen at every temperature. Anharmonicity, the long free paths of sound waves, any electrons' heat and a film's interfaces are left out.", "known_error": "It usually reads low, and it failed its check on films. For about 55 bulk oxide glasses at room temperature, it gave a median 0.8 of the measured value, and 0.65 to 1.1 for eight in ten. About a quarter of those were measured as diffusivities, which we multiplied by our own heat capacities. For 19 oxide and nitride films the median was 0.8 too, but that range was 0.5 to 1.6, and it predicted the changes between one laboratory's films no better than assuming none. In–Zn and In–Ga–Zn oxides read 0.45 to 0.75, and no oxide of Hf or Zr could be checked. Other temperatures are nearly unchecked, and the cold values can be much lower still, as Si₃N₄'s was at 100 K.", "at_300_k_w_per_m_k": 0.709, "along_x_y_and_z_at_300_k_w_per_m_k": [0.627, 0.584, 0.917], "by_temperature_w_per_m_k": {"100 K": 0.366, "150 K": 0.492, "200 K": 0.584, "250 K": 0.654, "300 K": 0.709, "400 K": 0.791, "500 K": 0.847, "600 K": 0.886}}, "dielectric_response": {"method": "Perturbation theory in r²SCAN+rVV10 by our DFT code, on a shifted 2×2×2 mesh, with the ions' part from the harmonic modes at Γ. One soft mode can dominate that part in a cell.", "known_error": "These weren't themselves checked against measurements. In 356 oxide cells both constants were a median 2% above those of a method in VASP, whose static constant erred by about 25% against measured oxides. That one was 1.6 to 1.8 times too high for five of nine films with much La or Zr, and only 0.4 to 0.6 of the four highest measured constants, those of Nb₂O₅, SrTa₂O₆, LaLuO₃ and a bismuth borate.", "electronic_dielectric_constant": 2.12, "static_dielectric_constant": 3.77, "mean_born_charges_e": {"B": 2.27, "O": -1.55, "P": 3.34, "Si": 3.2}}, "run_times": ["r²SCAN+rVV10 relaxation, perturbation theory with a field and Allen–Feldman sums in our DFT code (101 atoms): 392 s on 16 vCPUs (AMD EPYC)."]}